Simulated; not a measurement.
{"formula": "Ta2V2Mo3", "space_group": "C2/m", "property": "orbital make-up of the electronic states", "method": {"name": "r²SCAN, with Löwdin's projections of the states", "program": "our DFT code", "known_error": "In our tests on 61 crystals, our DFT code and VASP agreed within 0.05 eV on a centre and 1 point on a share nine times in ten, but another choice of orbitals often changes a share by 10 to 60% of itself, and typically moves a centre by 0.1 eV, or by 0.3 for an early metal's d and 0.7 for a metal's p."}, "notes": ["Our DFT code projects the states on free atoms' orbitals, made orthogonal by Löwdin's method, and our own script averages over energy, so counts and shares are approximate.", "A shell's centre is the mean energy of the middle 80% of its filled states, over all its element's atoms, and its marks are the means around their 10% and 90% points. Its count includes its share of the bonds, so a formally empty shell has one too.", "Energies are from the Fermi level, and states are counted down to −17 eV. A shell may have gaps between its marks, so its centre is a mean and needn't be a level. Weight in a distant band can pull a mark far out, and the centre too.", "Densities of states are of both spins, and are converged to about 5%, except beside narrow peaks and in dips. Those at the Fermi level are averaged over about 0.1 eV, so beside a steep edge they take in its tail.", "The rest of the states lies in shells that aren't named, such as most elements' outer s, or in no orbital, as between the atoms. Most metals' empty p shells aren't projected on, so their neighbours' counts and shares take in part of that weight.", "These states are calculated without spin–orbit coupling, which would split Ta 5d."], "structure": {"cell": {"a": 9.503, "b": 4.431, "c": 5.198, "beta": 95.03}, "sites": [["Ta", "4i", 0.429, 0, 0.7194], ["V", "4i", 0.1417, 0, 0.577], ["Mo", "2a", 0, 0, 0], ["Mo", "4i", 0.2808, 0, 0.1517]], "relaxed_in": "r²SCAN", "starting_structure": "a calculated one from the Alexandria database"}, "values": {"filled_shells": {"Ta 5d": {"electrons_per_atom": 4.0, "centre_eV": -2.08, "lower_mark_eV": -3.9, "upper_mark_eV": -0.4}, "V 3d": {"electrons_per_atom": 3.9, "centre_eV": -1.37, "lower_mark_eV": -3.3, "upper_mark_eV": -0.3}, "Mo 4d": {"electrons_per_atom": 5.3, "centre_eV": -2.19, "lower_mark_eV": -4.0, "upper_mark_eV": -0.6}}, "states_at_the_fermi_level_per_eV_per_atom": 0.82, "mean_states_per_eV_per_atom_in_ranges_from_the_fermi_level": {"−1.5 to 0 eV": 1.35, "−0.3 to 0 eV": 1.11, "0 to 0.3 eV": 0.6, "0 to 1.5 eV": 0.56}, "shares_at_the_fermi_level_percent": {"V 3d": 38, "Mo 4d": 25, "Ta 5d": 22, "the rest": 15}, "states_at_the_fermi_level_per_eV_per_atom_of_its_element": {"Ta 5d": 0.63, "V 3d": 1.1, "Mo 4d": 0.47}}, "ground_state": {"method": "r²SCAN", "program": "our DFT code", "energy_above_hull_meV_per_atom": 85, "magnetic_order": "none"}, "notes_on_the_results": {"notes": ["Within 1.5 eV of the Fermi level the density of states, per eV and atom and averaged over about 0.1 eV, is highest (1.54) at −0.85 eV. It stays above half of that from −2.43 to +0.03 eV, which reaches beyond those 1.5 eV. Within 1.5 eV of the Fermi level it is lowest (0.46) at +0.80 eV."]}, "run_times": {"this_property": ["Our DFT code, r²SCAN single point with density of states (7 atoms, 567 k-points, 3,328-point k-mesh for the density of states): 25 s on 16 vCPUs (AMD EPYC)."]}}